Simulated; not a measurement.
{"formula": "Sr3B2N4", "space_group": "Pm-3m", "property": "Seebeck coefficient against doping and temperature", "of": {"carriers": "holes"}, "method": {"name": "Boltzmann equation at a constant relaxation time, on HSE06's bands with spin–orbit coupling, as our own script fitted them to its levels and r²SCAN's", "program": "The DFT code and BoltzTraP2 26.3.1", "known_error": "In our only tests with gaps over 1 eV in r²SCAN, on three oxides and TiCoSb, whose gaps reach 2.2 eV, it fell short of all 14 measured coefficients, typically by a third."}, "notes": ["BoltzTraP2 interpolated the bands from 31 k-points that symmetry leaves distinct, and misses further points near the edges by about 1 meV.", "Each mass is that of one parabolic band with as many holes and the same conductivity or Seebeck coefficient.", "While one sign of carrier conducts, the coefficient depends on how the relaxation time changes with energy, and not on its length. The second set of values has scattering in proportion to the density of states, which in doped crystals missed measurements by more, nearly always falling short, and sometimes had the wrong sign.", "The highest power factor is sought among the dopings of 10¹⁷ to 10²¹ per cm³ that give the coefficient the carriers' own sign, and leave the Fermi level within 0.5 eV of the gap.", "Doping only moves the Fermi level in the static crystal's bands, which is crude at 10²¹ per cm³. Phonon drag and polarons are left out, and whether the crystal can be so doped or so heated isn't calculated.", "The remaining notes are on the crystal's structure and ground state.", "The gap in r²SCAN is typically 20 to 30% too narrow, by our tests."], "caution": "The crystal's structure or ground state is in some doubt; see the notes after the results.", "values": {"net_doping_per_cm3": [1e+18, 1e+19, 1e+20, 1e+21], "seebeck_coefficient_microvolt_per_K": {"300 K": [562, 365, 183, 55], "600 K": [660, 462, 268, 101], "900 K": [712, 514, 318, 135]}, "seebeck_coefficient_with_scattering_by_density_of_states_microvolt_per_K": {"300 K": [489, 294, 126, 19], "600 K": [592, 394, 204, 45], "900 K": [646, 448, 253, 75]}, "conductivity_over_relaxation_time_1e18_per_ohm_m_s": {"300 K": [0.03, 0.3, 2.9, 24], "600 K": [0.026, 0.26, 2.6, 21], "900 K": [0.022, 0.22, 2.2, 18]}, "fermi_level_below_the_valence_band_top_eV": {"300 K": [-0.1, -0.04, 0.03, 0.18], "600 K": [-0.26, -0.14, -0.02, 0.16], "900 K": [-0.46, -0.28, -0.09, 0.13]}, "conductivity_mass_in_electron_masses": {"300 K": [0.95, 0.95, 0.98, 1.2], "600 K": [1.1, 1.1, 1.1, 1.3], "900 K": [1.3, 1.3, 1.3, 1.6]}, "seebeck_mass_in_electron_masses": {"300 K": [1.7, 1.7, 1.8, 1.9], "600 K": [1.8, 1.8, 1.8, 1.8], "900 K": [1.8, 1.8, 1.8, 1.8]}, "highest_power_factor_over_relaxation_time_1e10_W_per_m_K2_s": {"300 K": 10, "600 K": 25, "900 K": 35}, "doping_at_that_power_factor_per_cm3": {"300 K": 2e+20, "600 K": 4e+20, "900 K": 6e+20}, "seebeck_coefficient_at_that_power_factor_microvolt_per_K": {"300 K": 132, "600 K": 154, "900 K": 172}, "gap_of_these_bands_eV": 3.02}, "structure": {"cell": {"a": 7.635}, "sites": [["Sr", "1a", 0, 0, 0], ["Sr", "8g", 0.263, 0.263, 0.263], ["B", "3c", 0, 0.5, 0.5], ["B", "3d", 0.5, 0, 0], ["N", "6e", 0.325, 0, 0], ["N", "6f", 0.1753, 0.5, 0.5]], "relaxed_in": "r²SCAN", "starting_structure": "a calculated one from the Materials Project"}, "ground_state": {"method": "r²SCAN", "program": "dft", "energy_above_hull_meV_per_atom": 7, "magnetic_order": "none"}, "notes_on_the_results": {"notes": ["The bands are r²SCAN's, corrected by a fit to HSE06's own levels at 34 k-points. Near the edges the fit misses a point that is left out of it by about 1 meV, on average.", "The bands have a gap of 3.02 eV, against a gap of 2.41 eV in r²SCAN with spin–orbit coupling.", "Within 0.3 eV of their top, the valence bands have maxima at Γ (one valley, shared by 2 bands) and at Γ (one valley, 0.03 eV lower).", "The remaining notes are on the crystal's structure and ground state.", "The crystal lies 7 meV per atom above another structure of this formula, one from OQMD in space group P2_12_12_1."]}, "run_times": {"this_property": ["r²SCAN+SOC single point with band energies, 4 runs (27 atoms, 3×3×3 k-mesh): from 14 s (bands at 4 k-points) to 37 s (bands at 33 k-points) on 16 vCPUs, summing to 85 s.", "Gaussian-process model of a hybrid's correction to the bands, 3 runs: 1 to 2 s each on 4 vCPUs (Intel Xeon), summing to 4 s.", "HSE06+SOC single point with band energies, 5 runs (27 atoms, 3×3×3 k-mesh, bands at 6 k-points, light settings): 1.9 to 2.4 min each on 16 vCPUs, summing to 10 min.", "BoltzTraP2, band interpolation and Boltzmann transport (27 atoms, 13 bands, 31 irreducible k-points): 4 s on 4 vCPUs (Intel Xeon).", "BoltzTraP2, band interpolation and search for valleys (27 atoms, 13 bands, 31 irreducible k-points): 2 s on 4 vCPUs (Intel Xeon).", "Together these used 3.2 vCPU-hours."]}}